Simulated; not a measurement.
{"material": "TaRh₃ on β-Ga₂O₃(100)", "family": "contacts to zinc oxide and gallium oxide", "design": {"semiconductor": "beta-Ga2O3", "face": "(100)", "contact": "TaRh3"}, "name": "TaRh₃ on β-Ga₂O₃(100)", "semiconductor": "beta-Ga2O3", "semiconductor_face": "(100)", "contact": "TaRh3", "contact_structure": "relaxed from COD 1537859", "contact_space_group": "Pm-3m", "spin": "none, so any magnetic order is left out", "terminating_element": null, "segregated_element": null, "method": "Periodic cells of alternating semiconductor and contact, each with two interfaces and its own orientation of the contact, which takes the strain. The learned potential PET-MAD chose each cell's endings and arrangement. The DFT code then relaxed all but the semiconductor's middle in r²SCAN (PAW, 480 eV). A barrier joins r²SCAN's Fermi level to the bulk's HSE06 band edges through the electrostatic potential in that middle. It and the interface energy are means of the cell's two interfaces. The interface energy is against the bulk semiconductor and the strained contact, whose strain energy is the learned potential's, at the chemical potentials given, which are in the middle of any range that is left free, and against the pure element for any added atoms. That with no reservoir has each cell at the potentials that favour it least, of those that the two crystals allow. A relaxation has settled once its forces are under 0.12 eV/Å and the next step promises under 0.03 eV, or once they are under 0.35 eV/Å and two steps have gained under 0.03 eV.", "check_against_measurements": {"summary": "This method failed its comparison with measurements on such contacts. Against published electron barriers of 28 contacts on ZnO and β-Ga₂O₃, it was 0.57 eV off (root mean square), and 0.28 eV too low on average. The difference between two contacts was 0.75 eV off, which is worse than the 0.25 eV of predicting none, as it makes barriers vary with the metal far more than measured ones do. Compounds and interface energies are unchecked. That comparison came before the search was made to favour stoichiometric faces, and a rerun of most of its cases was still worse than predicting none. The calculated gaps of ZnO and β-Ga₂O₃ are only 2.50 and 4.19 eV, against a measured 3.35 (as quoted in Allen's thesis, University of Canterbury, 2008) and 4.88 (as quoted by Mock et al., Physical Review B 96, 245205, 2017), so hole barriers are probably too low. So these values are this method's, and aren't known to be a real contact's.", "properties": {}}, "notes": ["every interface is clean and at 0 K; the search lets the outer 3 to 4 Å of each crystal mix, which for a reactive metal can take up most or all of the contact, as that may be only 11 Å thick", "the search is short and can miss the lowest arrangement, and the barriers have no image lowering or band bending", "the k-mesh is shifted to leave out the zone's centre, so states at a band's very edge aren't sampled; a negative barrier means that the Fermi level lies in the band, and its size is rough", "in choosing the cells, any more or less O than a stoichiometric face has was priced at whichever end of the semiconductor's range of chemical potentials favours it least"], "caution": "Some of these results are doubtful; see the notes after them.", "electron_barrier_eV": 0.63, "hole_barrier_eV": 3.56, "hse06_band_gap_eV": 4.19, "interface_energy_J_per_m2": 2.06, "interface_energy_with_no_reservoir_J_per_m2": 2.5, "values_are": "means over the cells", "cells_without_a_result": 0, "barrier_standard_error_eV": 0.22, "barrier_standard_error_is": "from the difference between a cell's two interfaces", "chemical_potentials_against_the_elements_eV": {"Ga": -2.61, "O": -1.74, "Ta": -1.3, "Rh": -0.43}, "cells": [{"contact_face": "(100)", "contact_strains_percent": [-0.5, -4.9], "area_angstrom2": 70.6, "formula": "Ga62O93Rh50Ta20", "electron_barrier_eV": 0.6, "hole_barrier_eV": 3.59, "interface_energy_J_per_m2": 2.28, "rough_electron_barriers_at_the_semiconductors_upper_and_lower_faces_from_the_field_in_its_middle_eV": [0.41, 0.78], "k_mesh": [4, 4, 1], "largest_force_eV_per_angstrom": 0.087, "relaxation_settled": true, "thickest_mixed_layer_angstrom": 0.9, "contact_atoms": 70, "contact_atoms_over_3.6_angstrom_from_the_semiconductors": 46, "structure_from_the_learned_potential": {"lattice_angstrom": [[6.077, 5.808, 0.0], [-6.077, 5.808, 0.0], [-3.961, 2.0, 38.042]], "species": ["Rh", "Rh", "Rh", "Rh", "Rh", "Rh", "Rh", "Rh", "Rh", "Rh", "Ga", "Rh", "Rh", "Rh", "Rh", "Ta", "Rh", "Ta", "Ta", "Ta", "O", "O", "O", "O", "O", "O", "Ga", "Ga", "O", "O", "Ga", "Ga", "Ga", "Ga", "Ga", "O", "O", "O", "O", "O", "O", "O", "O", "Ga", "Ga", "Ga", "Ga", "O", "Ga", "Ga", "Ga", "Ga", "O", "O", "O", "O", "O", "O", "O", "O", "O", "O", "O", "O", "O", "O", "O", "Ga", "Ga", "Ga", "Ga", "Ga", "Ga", "Ga", "Ga", "O", "O", "O", "O", "O", "O", "O", "O", "Ga", "Ga", "Ga", "Ga", "Ga", "Ga", "Ga", "Ga", "O", "O", "O", "O", "O", "O", "O", "O", "O", "O", "O", "O", "O", "O", "O", "O", "Ga", "Ga", "Ga", "Ga", "Ga", "Ga", "Ga", "Ga", "O", "O", "O", "O", "O", "O", "O", "O", "Ga", "Ga", "Ga", "Ga", "Ga", "Ga", "Ga", "Ga", "O", "O", "O", "O", "O", "O", "O", "O", "O", "O", "O", "O", "O", "O", "Ga", "O", "Ga", "O", "Ga", "Ga", "Ga", "Ga", "Ga", "Ga", "O", "O", "O", "O", "O", "O", "O", "O", "Ga", "Ga", "Ga", "Ga", "O", "Ga", "Ta", "O", "O", "Ga", "O", "O", "Ta", "Rh", "Rh", "Rh", "Ta", "Ta", "Ta", "Ta", "Rh", "Rh", "Rh", "Rh", "Rh", "Rh", "Rh", "Rh", "Rh", "Rh", "Rh", "Rh", "Rh", "Rh", "Rh", "Rh", "Rh", "Ta", "Ta", "Ta", "Ta", "Ta", "Rh", "Rh", "Rh", "Rh", "Rh", "Rh", "Rh", "Rh", "Rh", "Rh", "Rh", "Rh", "Rh", "Rh", "Rh", "Ta", "Ta", "Ta", "Ta", "Ta"], "cartesian_positions_angstrom": [[2.303, 8.113, -15.343], [-1.378, 9.299, -15.341], [1.09, 10.488, -15.293], [-1.393, 3.488, -15.253], [-0.167, 6.942, -15.262], [1.13, 4.718, -15.235], [2.333, 2.34, -15.229], [-0.146, 1.124, -15.223], [3.52, 5.809, -15.198], [-2.575, 5.825, -15.173], [0.458, 8.704, -13.584], [0.487, 2.963, -13.49], [-3.257, 3.948, -13.317], [5.338, 5.12, -13.294], [-1.977, 7.642, -13.235], [-1.787, 1.702, -13.204], [1.799, 6.462, -13.2], [-4.336, 6.541, -13.138], [-0.933, 5.097, -13.1], [2.723, 4.22, -12.758], [4.499, 4.615, -11.304], [-4.62, 6.897, -11.208], [-0.95, 4.907, -11.219], [-1.577, 1.698, -11.149], [1.539, 7.11, -11.144], [-1.45, 7.636, -11.149], [2.692, 8.626, -11.015], [0.373, 2.828, -11.035], [1.854, 4.164, -10.964], [1.217, 9.858, -10.774], [-0.45, 9.039, -10.593], [4.495, 6.006, -10.048], [-1.471, 6.219, -9.994], [1.511, 5.7, -9.964], [-4.569, 5.634, -9.87], [0.066, 2.895, -9.141], [3.019, 8.685, -9.075], [-2.968, 5.8, -9.041], [-0.085, 0.072, -9.006], [3.045, 5.886, -8.97], [0.019, 5.936, -8.945], [-2.972, 8.649, -8.839], [-0.12, 8.69, -8.794], [-1.491, 2.926, -8.037], [1.526, 8.7, -7.914], [1.56, 2.904, -7.941], [-1.612, 8.755, -7.679], [-4.553, 4.557, -7.148], [-3.018, 5.728, -7.048], [3.031, 5.757, -7.028], [6.059, 5.782, -7.03], [-0.001, 5.713, -7.021], [-1.509, 4.483, -7.071], [1.506, 4.524, -7.048], [4.569, 7.202, -6.953], [-4.587, 7.137, -6.92], [4.556, 4.58, -6.878], [1.54, 7.161, -6.892], [-1.519, 7.096, -6.837], [-3.058, 5.942, -5.079], [0.008, 0.159, -5.059], [0.012, 5.951, -5.063], [3.036, 5.97, -5.06], [-3.038, 8.578, -4.931], [0.0, 2.77, -4.931], [0.0, 8.578, -4.931], [3.038, 8.578, -4.931], [-1.519, 7.369, -4.864], [1.519, 1.561, -4.864], [1.519, 7.369, -4.864], [-1.519, 1.561, -4.864], [-3.038, 4.38, -4.054], [0.0, 10.188, -4.054], [0.0, 4.38, -4.054], [3.038, 4.38, -4.054], [-1.519, 4.423, -3.02], [-4.557, 4.423, -3.02], [1.519, 4.423, -3.02], [4.557, 4.423, -3.02], [-1.519, 7.234, -2.931], [-4.557, 7.234, -2.931], [1.519, 7.234, -2.931], [4.557, 7.234, -2.931], [0.0, 7.276, -1.897], [-3.038, 7.276, -1.897], [3.038, 7.276, -1.897], [0.0, 1.469, -1.897], [-1.519, 4.288, -1.087], [1.519, 10.096, -1.087], [1.519, 4.288, -1.087], [-1.519, 10.096, -1.087], [0.0, 3.079, -1.02], [-3.038, 3.079, -1.02], [3.038, 3.079, -1.02], [0.0, 8.886, -1.02], [0.0, 5.69, -0.913], [-3.038, 5.69, -0.913], [3.038, 5.69, -0.913], [0.0, 11.498, -0.913], [-1.519, 4.504, 0.913], [-4.557, 4.504, 0.913], [1.519, 4.504, 0.913], [4.557, 4.504, 0.913], [-1.519, 7.116, 1.02], [-4.557, 7.116, 1.02], [1.519, 7.116, 1.02], [4.557, 7.116, 1.02], [0.0, 5.907, 1.087], [-3.038, 5.907, 1.087], [3.038, 5.907, 1.087], [0.0, 0.099, 1.087], [-1.519, 2.918, 1.897], [1.519, 8.726, 1.897], [1.519, 2.918, 1.897], [-1.519, 8.726, 1.897], [0.0, 2.961, 2.931], [-3.038, 2.961, 2.931], [3.038, 2.961, 2.931], [0.0, 8.769, 2.931], [0.0, 5.772, 3.02], [-3.038, 5.772, 3.02], [3.038, 5.772, 3.02], [0.0, 11.58, 3.02], [1.519, 5.814, 4.054], [-1.519, 5.814, 4.054], [4.557, 5.814, 4.054], [-4.557, 5.814, 4.054], [0.0, 2.826, 4.864], [3.038, 8.634, 4.864], [-3.038, 8.634, 4.864], [0.0, 8.634, 4.864], [1.519, 1.616, 4.931], [-1.519, 1.616, 4.931], [-1.519, 7.424, 4.931], [1.519, 7.424, 4.931], [1.518, 4.235, 5.086], [-1.508, 4.218, 5.069], [-1.477, 10.07, 5.092], [1.473, 10.044, 5.081], [3.07, 3.094, 6.854], [-2.982, 5.585, 6.863], [-3.045, 3.006, 6.866], [-0.005, 3.013, 6.894], [-0.032, 8.834, 6.973], [2.976, 5.637, 7.054], [-4.494, 4.395, 7.023], [-0.013, 5.621, 7.054], [4.507, 4.468, 7.036], [0.012, 11.342, 7.342], [-1.495, 4.376, 7.126], [1.479, 4.398, 7.135], [-3.038, 7.222, 7.616], [2.949, 7.273, 7.843], [0.122, 1.498, 7.95], [-0.053, 7.223, 7.9], [-4.37, 7.29, 8.81], [4.544, 7.28, 8.799], [-1.645, 7.369, 8.834], [-4.318, 4.173, 8.942], [1.449, 7.265, 9.007], [1.399, 4.132, 9.091], [-1.499, 4.264, 9.122], [4.372, 4.611, 9.318], [0.134, 10.342, 9.605], [2.817, 3.588, 10.202], [-2.991, 4.253, 10.272], [-0.036, 4.224, 10.342], [0.172, 0.427, 10.469], [-2.294, 6.864, 10.56], [4.23, 6.432, 10.611], [-0.472, 6.175, 10.827], [3.405, 8.173, 10.868], [1.043, 7.379, 10.864], [2.591, 5.474, 10.922], [0.099, 9.105, 10.972], [0.908, 1.136, 12.21], [-2.91, 8.21, 12.457], [-3.391, 5.171, 12.606], [0.229, 3.583, 12.774], [2.499, 4.957, 12.897], [-0.872, 6.058, 12.908], [-2.349, 2.653, 12.9], [0.178, 9.523, 12.932], [4.851, 6.056, 13.071], [1.397, 7.262, 13.214], [-5.254, 5.578, 14.701], [-1.655, 4.362, 14.755], [4.343, 4.244, 14.785], [-2.82, 6.693, 14.82], [2.019, 9.09, 14.861], [-0.498, 2.027, 14.869], [0.739, 5.432, 14.896], [-0.458, 7.83, 14.895], [1.943, 3.114, 14.902], [3.184, 6.653, 14.977], [-2.266, 8.393, 16.852], [-3.474, 4.944, 16.822], [1.36, 7.256, 16.85], [0.135, 3.744, 16.854], [5.038, 6.049, 16.826], [1.368, 1.425, 16.868], [0.166, 9.594, 16.85], [-1.087, 6.074, 16.855], [-2.259, 2.597, 16.87], [2.572, 4.876, 16.864], [-2.888, 6.655, 18.837], [1.983, 8.99, 18.822], [0.768, 5.493, 18.819], [-0.46, 2.001, 18.826], [4.414, 4.335, 18.816], [1.971, 3.16, 18.83], [-5.309, 5.493, 18.829], [-0.453, 7.819, 18.817], [-1.667, 4.34, 18.835], [3.196, 6.66, 18.817], [-2.277, 8.401, 20.794], [-3.492, 4.915, 20.842], [1.37, 7.246, 20.791], [0.151, 3.735, 20.8], [5.018, 6.089, 20.807], [1.378, 1.428, 20.839], [0.15, 9.546, 20.828], [-1.066, 6.082, 20.814], [-2.266, 2.6, 20.827], [2.568, 4.914, 20.832]]}, "structure_relaxed_in_r2scan": {"lattice_angstrom": [[6.077, 5.808, 0.0], [-6.077, 5.808, 0.0], [-3.92, 2.012, 37.974]], "species": ["Rh", "Rh", "Rh", "Rh", "Rh", "Rh", "Rh", "Rh", "Rh", "Rh", "Ga", "Rh", "Rh", "Rh", "Rh", "Ta", "Rh", "Ta", "Ta", "Ta", "O", "O", "O", "O", "O", "O", "Ga", "Ga", "O", "O", "Ga", "Ga", "Ga", "Ga", "Ga", "O", "O", "O", "O", "O", "O", "O", "O", "Ga", "Ga", "Ga", "Ga", "O", "Ga", "Ga", "Ga", "Ga", "O", "O", "O", "O", "O", "O", "O", "O", "O", "O", "O", "O", "O", "O", "O", "Ga", "Ga", "Ga", "Ga", "Ga", "Ga", "Ga", "Ga", "O", "O", "O", "O", "O", "O", "O", "O", "Ga", "Ga", "Ga", "Ga", "Ga", "Ga", "Ga", "Ga", "O", "O", "O", "O", "O", "O", "O", "O", "O", "O", "O", "O", "O", "O", "O", "O", "Ga", "Ga", "Ga", "Ga", "Ga", "Ga", "Ga", "Ga", "O", "O", "O", "O", "O", "O", "O", "O", "Ga", "Ga", "Ga", "Ga", "Ga", "Ga", "Ga", "Ga", "O", "O", "O", "O", "O", "O", "O", "O", "O", "O", "O", "O", "O", "O", "Ga", "O", "Ga", "O", "Ga", "Ga", "Ga", "Ga", "Ga", "Ga", "O", "O", "O", "O", "O", "O", "O", "O", "Ga", "Ga", "Ga", "Ga", "O", "Ga", "Ta", "O", "O", "Ga", "O", "O", "Ta", "Rh", "Rh", "Rh", "Ta", "Ta", "Ta", "Ta", "Rh", "Rh", "Rh", "Rh", "Rh", "Rh", "Rh", "Rh", "Rh", "Rh", "Rh", "Rh", "Rh", "Rh", "Rh", "Rh", "Rh", "Ta", "Ta", "Ta", "Ta", "Ta", "Rh", "Rh", "Rh", "Rh", "Rh", "Rh", "Rh", "Rh", "Rh", "Rh", "Rh", "Rh", "Rh", "Rh", "Rh", "Ta", "Ta", "Ta", "Ta", "Ta"], "cartesian_positions_angstrom": [[2.292, 8.093, -15.295], [-1.39, 9.272, -15.316], [1.056, 10.462, -15.272], [-1.412, 3.478, -15.183], [-0.202, 6.915, -15.22], [1.1, 4.7, -15.194], [2.309, 2.324, -15.207], [-0.155, 1.12, -15.177], [3.493, 5.764, -15.102], [-2.602, 5.81, -15.119], [0.439, 8.67, -13.563], [0.493, 2.968, -13.431], [-3.298, 3.91, -13.248], [5.38, 5.094, -13.259], [-1.995, 7.67, -13.196], [-1.795, 1.683, -13.168], [1.725, 6.466, -13.174], [-4.375, 6.54, -13.129], [-0.92, 5.119, -13.119], [2.847, 4.238, -12.699], [4.548, 4.499, -11.274], [-4.547, 6.919, -11.189], [-1.066, 4.917, -11.237], [-1.722, 1.554, -11.13], [1.346, 7.289, -10.986], [-1.514, 7.63, -11.081], [2.75, 8.589, -10.967], [0.478, 2.885, -11.029], [1.863, 4.293, -10.948], [1.318, 9.905, -10.791], [-0.243, 8.858, -10.681], [4.486, 5.867, -10.024], [-1.521, 6.19, -9.978], [1.476, 5.787, -9.929], [-4.575, 5.664, -9.863], [0.083, 2.9, -9.12], [3.045, 8.706, -9.022], [-3.0, 5.81, -8.972], [-0.084, 0.069, -8.975], [3.027, 5.897, -8.934], [-0.034, 5.894, -8.912], [-2.986, 8.665, -8.812], [-0.07, 8.72, -8.798], [-1.466, 2.924, -8.024], [1.546, 8.716, -7.893], [1.559, 2.916, -7.913], [-1.58, 8.753, -7.726], [-4.555, 4.544, -7.05], [-3.018, 5.719, -7.033], [3.031, 5.747, -7.021], [6.06, 5.772, -7.024], [-0.012, 5.712, -7.012], [-1.509, 4.47, -7.013], [1.498, 4.524, -6.986], [4.577, 7.199, -6.913], [-4.593, 7.141, -6.88], [4.559, 4.568, -6.87], [1.54, 7.161, -6.865], [-1.516, 7.105, -6.818], [-3.05, 5.953, -5.044], [0.003, 0.165, -5.024], [0.009, 5.961, -5.03], [3.037, 5.976, -5.031], [-3.038, 8.578, -4.931], [0.0, 2.77, -4.931], [0.0, 8.578, -4.931], [3.038, 8.578, -4.931], [-1.519, 7.369, -4.864], [1.519, 1.561, -4.864], [1.519, 7.369, -4.864], [-1.519, 1.561, -4.864], [-3.038, 4.38, -4.054], [0.0, 10.188, -4.054], [0.0, 4.38, -4.054], [3.038, 4.38, -4.054], [-1.519, 4.423, -3.02], [-4.557, 4.423, -3.02], [1.519, 4.423, -3.02], [4.557, 4.423, -3.02], [-1.519, 7.234, -2.931], [-4.557, 7.234, -2.931], [1.519, 7.234, -2.931], [4.557, 7.234, -2.931], [0.0, 7.276, -1.897], [-3.038, 7.276, -1.897], [3.038, 7.276, -1.897], [0.0, 1.469, -1.897], [-1.519, 4.288, -1.087], [1.519, 10.096, -1.087], [1.519, 4.288, -1.087], [-1.519, 10.096, -1.087], [0.0, 3.079, -1.02], [-3.038, 3.079, -1.02], [3.038, 3.079, -1.02], [0.0, 8.886, -1.02], [0.0, 5.69, -0.913], [-3.038, 5.69, -0.913], [3.038, 5.69, -0.913], [0.0, 11.498, -0.913], [-1.519, 4.504, 0.913], [-4.557, 4.504, 0.913], [1.519, 4.504, 0.913], [4.557, 4.504, 0.913], [-1.519, 7.116, 1.02], [-4.557, 7.116, 1.02], [1.519, 7.116, 1.02], [4.557, 7.116, 1.02], [0.0, 5.907, 1.087], [-3.038, 5.907, 1.087], [3.038, 5.907, 1.087], [0.0, 0.099, 1.087], [-1.519, 2.918, 1.897], [1.519, 8.726, 1.897], [1.519, 2.918, 1.897], [-1.519, 8.726, 1.897], [0.0, 2.961, 2.931], [-3.038, 2.961, 2.931], [3.038, 2.961, 2.931], [0.0, 8.769, 2.931], [0.0, 5.772, 3.02], [-3.038, 5.772, 3.02], [3.038, 5.772, 3.02], [0.0, 11.58, 3.02], [1.519, 5.814, 4.054], [-1.519, 5.814, 4.054], [4.557, 5.814, 4.054], [-4.557, 5.814, 4.054], [0.0, 2.826, 4.864], [3.038, 8.634, 4.864], [-3.038, 8.634, 4.864], [0.0, 8.634, 4.864], [1.519, 1.616, 4.931], [-1.519, 1.616, 4.931], [-1.519, 7.424, 4.931], [1.519, 7.424, 4.931], [1.512, 4.226, 5.044], [-1.51, 4.209, 5.026], [-1.49, 10.058, 5.06], [1.485, 10.028, 5.036], [3.07, 3.095, 6.824], [-2.981, 5.579, 6.816], [-3.051, 3.008, 6.843], [-0.013, 3.023, 6.86], [-0.021, 8.824, 6.925], [2.963, 5.644, 7.001], [-4.509, 4.408, 7.01], [-0.013, 5.621, 7.019], [4.509, 4.477, 7.067], [0.015, 11.38, 7.155], [-1.498, 4.377, 7.131], [1.481, 4.398, 7.137], [-3.044, 7.214, 7.583], [2.944, 7.268, 7.827], [0.102, 1.476, 7.901], [-0.054, 7.219, 7.884], [-4.39, 7.287, 8.738], [4.54, 7.266, 8.75], [-1.652, 7.335, 8.79], [-4.341, 4.202, 8.917], [1.447, 7.263, 8.98], [1.409, 4.13, 9.059], [-1.505, 4.264, 9.09], [4.42, 4.545, 9.172], [0.137, 10.316, 9.666], [2.839, 3.571, 10.174], [-2.991, 4.249, 10.261], [-0.028, 4.214, 10.332], [0.174, 0.441, 10.402], [-2.26, 6.886, 10.557], [4.234, 6.434, 10.592], [-0.474, 6.161, 10.795], [3.418, 8.153, 10.837], [1.043, 7.363, 10.858], [2.653, 5.425, 10.885], [0.051, 9.064, 10.978], [0.931, 1.103, 12.16], [-2.954, 8.188, 12.439], [-3.376, 5.143, 12.555], [0.261, 3.573, 12.728], [2.522, 4.933, 12.901], [-0.849, 6.027, 12.9], [-2.33, 2.659, 12.88], [0.228, 9.539, 12.922], [4.868, 6.062, 13.014], [1.444, 7.24, 13.164], [-5.238, 5.592, 14.695], [-1.644, 4.361, 14.76], [4.375, 4.252, 14.757], [-2.819, 6.681, 14.808], [2.018, 9.081, 14.836], [-0.488, 2.026, 14.846], [0.756, 5.429, 14.87], [-0.456, 7.83, 14.824], [1.954, 3.1, 14.889], [3.205, 6.656, 14.961], [-2.249, 8.394, 16.814], [-3.455, 4.933, 16.793], [1.373, 7.253, 16.814], [0.163, 3.742, 16.839], [5.061, 6.054, 16.8], [1.392, 1.418, 16.841], [0.189, 9.592, 16.824], [-1.064, 6.074, 16.824], [-2.236, 2.59, 16.835], [2.594, 4.874, 16.825], [-2.868, 6.649, 18.824], [2.001, 8.992, 18.79], [0.786, 5.494, 18.792], [-0.44, 1.991, 18.818], [4.437, 4.333, 18.782], [1.994, 3.155, 18.81], [-5.287, 5.487, 18.81], [-0.434, 7.819, 18.792], [-1.65, 4.338, 18.813], [3.208, 6.655, 18.794], [-2.25, 8.399, 20.773], [-3.481, 4.909, 20.816], [1.386, 7.25, 20.766], [0.17, 3.732, 20.766], [5.041, 6.076, 20.784], [1.4, 1.417, 20.812], [0.166, 9.545, 20.803], [-1.039, 6.078, 20.787], [-2.247, 2.592, 20.801], [2.596, 4.915, 20.79]]}}, {"contact_face": "(111)", "contact_strains_percent": [6.3, -3.7], "area_angstrom2": 52.9, "formula": "Ga44O66Rh32Ta11", "electron_barrier_eV": 0.74, "hole_barrier_eV": 3.44, "interface_energy_J_per_m2": 2.25, "rough_electron_barriers_at_the_semiconductors_upper_and_lower_faces_from_the_field_in_its_middle_eV": [0.31, 1.18], "k_mesh": [6, 4, 1], "largest_force_eV_per_angstrom": 0.105, "relaxation_settled": true, "thickest_mixed_layer_angstrom": 0.2, "contact_atoms": 43, "contact_atoms_over_3.6_angstrom_from_the_semiconductors": 26, "structure_from_the_learned_potential": {"lattice_angstrom": [[0.0, 5.808, 0.0], [-9.115, 0.0, 0.0], [2.881, 2.988, 34.612]], "species": ["Ta", "Ta", "Rh", "Rh", "Rh", "Rh", "Rh", "Rh", "Rh", "Rh", "Ga", "Ga", "Ta", "O", "O", "O", "O", "O", "O", "Ga", "Ga", "Ga", "Ga", "Ga", "Ga", "O", "O", "O", "O", "O", "O", "O", "O", "O", "O", "O", "O", "Ga", "Ga", "Ga", "Ga", "Ga", "Ga", "O", "O", "O", "O", "O", "O", "Ga", "Ga", "Ga", "Ga", "Ga", "Ga", "O", "O", "O", "O", "O", "O", "O", "O", "O", "O", "O", "O", "Ga", "Ga", "Ga", "Ga", "Ga", "Ga", "O", "O", "O", "O", "O", "O", "Ga", "Ga", "Ga", "Ga", "Ga", "Ga", "O", "O", "O", "O", "O", "O", "O", "O", "O", "O", "O", "O", "Ga", "Ga", "Ga", "Ga", "Ga", "Ga", "O", "O", "O", "O", "O", "O", "Ga", "Ga", "Ga", "O", "Ga", "Ga", "O", "O", "O", "Ga", "O", "O", "Rh", "Ta", "Ta", "Rh", "Rh", "Rh", "Rh", "Rh", "Rh", "Ta", "Rh", "Rh", "Rh", "Rh", "Rh", "Ta", "Rh", "Rh", "Rh", "Rh", "Rh", "Rh", "Ta", "Ta", "Rh", "Rh", "Rh", "Rh", "Rh", "Rh", "Ta", "Ta"], "cartesian_positions_angstrom": [[-0.379, 0.015, -12.645], [-4.905, 2.955, -12.504], [-7.298, 1.504, -12.465], [-2.568, 1.578, -12.569], [-2.709, 4.437, -12.456], [-0.404, 3.104, -12.47], [-4.911, 0.142, -12.36], [-7.238, 4.405, -12.326], [-0.666, 1.263, -10.544], [-5.655, 1.867, -10.373], [-5.879, 4.749, -10.308], [-8.952, 4.368, -10.3], [-3.219, 1.295, -10.126], [-0.055, 5.741, -9.061], [-6.089, 0.158, -8.972], [-3.159, 5.712, -8.964], [-9.07, 2.948, -8.925], [-3.033, 2.794, -8.852], [-6.026, 3.171, -8.777], [-1.466, 2.948, -7.81], [-7.582, 2.947, -7.775], [-4.527, 2.983, -7.681], [-0.006, 5.758, -7.118], [-6.089, 5.766, -7.081], [-3.031, 5.744, -7.018], [-1.53, 4.524, -6.94], [-7.617, 4.553, -6.933], [-1.505, 1.338, -6.918], [-7.609, 1.355, -6.892], [-4.547, 1.355, -6.86], [-4.542, 4.565, -6.844], [-3.018, 0.168, -5.048], [-0.009, 0.158, -5.077], [-6.084, 0.163, -5.068], [-3.038, 2.77, -4.931], [0.0, 2.77, -4.931], [-6.076, 2.77, -4.931], [-1.519, 1.561, -4.864], [-7.596, 1.561, -4.864], [-4.557, 1.561, -4.864], [-3.038, 4.38, -4.054], [0.0, 4.38, -4.054], [-6.076, 4.38, -4.054], [-1.519, 4.423, -3.02], [-7.596, 4.423, -3.02], [-4.557, 4.423, -3.02], [-1.519, 1.426, -2.931], [-7.596, 1.426, -2.931], [-4.557, 1.426, -2.931], [0.0, 1.469, -1.897], [-6.076, 1.469, -1.897], [-3.038, 1.469, -1.897], [-1.519, 4.288, -1.087], [-7.596, 4.288, -1.087], [-4.557, 4.288, -1.087], [0.0, 3.079, -1.02], [-6.076, 3.079, -1.02], [-3.038, 3.079, -1.02], [0.0, 5.69, -0.913], [-6.076, 5.69, -0.913], [-3.038, 5.69, -0.913], [-1.519, 4.504, 0.913], [-7.596, 4.504, 0.913], [-4.557, 4.504, 0.913], [-1.519, 1.308, 1.02], [-7.596, 1.308, 1.02], [-4.557, 1.308, 1.02], [0.0, 0.099, 1.087], [-6.076, 0.099, 1.087], [-3.038, 0.099, 1.087], [-1.519, 2.918, 1.897], [-7.596, 2.918, 1.897], [-4.557, 2.918, 1.897], [0.0, 2.961, 2.931], [-6.076, 2.961, 2.931], [-3.038, 2.961, 2.931], [0.0, 5.772, 3.02], [-6.076, 5.772, 3.02], [-3.038, 5.772, 3.02], [-7.596, 0.006, 4.054], [-4.557, 0.006, 4.054], [-1.519, 0.006, 4.054], [0.0, 2.826, 4.864], [-6.076, 2.826, 4.864], [-3.038, 2.826, 4.864], [-7.596, 1.616, 4.931], [-4.557, 1.616, 4.931], [-1.519, 1.616, 4.931], [-7.611, 4.236, 5.072], [-4.539, 4.236, 5.073], [-1.52, 4.235, 5.071], [-6.079, 3.058, 6.881], [-3.001, 3.038, 6.92], [-0.034, 3.039, 6.918], [-6.077, 5.649, 6.991], [-3.006, 5.663, 7.042], [-0.037, 5.657, 7.035], [-4.543, 4.46, 7.023], [-7.614, 4.46, 7.024], [-1.524, 4.43, 7.056], [-6.07, 1.466, 7.816], [-0.033, 1.463, 7.89], [-2.988, 1.465, 7.907], [-4.547, 1.516, 8.877], [-7.597, 1.463, 8.871], [-4.535, 4.334, 8.954], [-7.63, 4.317, 8.961], [-1.504, 1.485, 9.07], [-1.534, 4.332, 9.116], [-6.08, 4.349, 9.926], [-9.086, 4.306, 10.062], [-3.092, 4.411, 10.07], [-6.073, 0.143, 10.826], [-4.637, 1.443, 10.778], [-7.513, 1.492, 10.774], [-6.086, 2.764, 10.879], [-3.122, 0.224, 10.97], [-9.006, 2.733, 11.021], [-1.43, 1.342, 11.02], [-8.904, 0.053, 11.134], [-3.414, 2.989, 11.241], [-3.846, 0.327, 13.246], [-3.804, 3.017, 13.28], [-8.48, 0.034, 13.302], [-8.507, 3.185, 13.295], [-6.265, 1.657, 13.307], [-6.102, 4.55, 13.269], [-1.708, 4.619, 13.465], [-1.537, 1.65, 13.441], [-6.816, 0.165, 15.444], [-6.822, 3.213, 15.371], [-4.491, 4.57, 15.429], [-4.577, 1.651, 15.488], [-9.125, 4.557, 15.517], [-2.275, 3.064, 15.566], [-9.048, 1.646, 15.512], [-2.285, 0.301, 15.539], [-5.236, 3.172, 17.679], [-0.681, 0.235, 17.724], [-7.548, 4.56, 17.703], [-3.022, 1.655, 17.779], [-7.457, 1.638, 17.662], [-2.938, 4.554, 17.73], [-5.237, 0.09, 17.688], [-0.688, 3.0, 17.731], [-3.638, 0.152, 19.984], [-8.211, 3.054, 19.869], [-5.849, 1.624, 19.827], [-1.335, 4.55, 19.914], [-5.976, 4.595, 19.915], [-1.422, 1.7, 19.953], [-3.659, 3.191, 20.067], [-8.202, 0.359, 19.961]]}, "structure_relaxed_in_r2scan": {"lattice_angstrom": [[0.0, 5.808, 0.0], [-9.115, 0.0, 0.0], [2.917, 3.084, 34.573]], "species": ["Ta", "Ta", "Rh", "Rh", "Rh", "Rh", "Rh", "Rh", "Rh", "Rh", "Ga", "Ga", "Ta", "O", "O", "O", "O", "O", "O", "Ga", "Ga", "Ga", "Ga", "Ga", "Ga", "O", "O", "O", "O", "O", "O", "O", "O", "O", "O", "O", "O", "Ga", "Ga", "Ga", "Ga", "Ga", "Ga", "O", "O", "O", "O", "O", "O", "Ga", "Ga", "Ga", "Ga", "Ga", "Ga", "O", "O", "O", "O", "O", "O", "O", "O", "O", "O", "O", "O", "Ga", "Ga", "Ga", "Ga", "Ga", "Ga", "O", "O", "O", "O", "O", "O", "Ga", "Ga", "Ga", "Ga", "Ga", "Ga", "O", "O", "O", "O", "O", "O", "O", "O", "O", "O", "O", "O", "Ga", "Ga", "Ga", "Ga", "Ga", "Ga", "O", "O", "O", "O", "O", "O", "Ga", "Ga", "Ga", "O", "Ga", "Ga", "O", "O", "O", "Ga", "O", "O", "Rh", "Ta", "Ta", "Rh", "Rh", "Rh", "Rh", "Rh", "Rh", "Ta", "Rh", "Rh", "Rh", "Rh", "Rh", "Ta", "Rh", "Rh", "Rh", "Rh", "Rh", "Rh", "Ta", "Ta", "Rh", "Rh", "Rh", "Rh", "Rh", "Rh", "Ta", "Ta"], "cartesian_positions_angstrom": [[-0.421, -0.017, -12.654], [-4.973, 2.931, -12.496], [-7.319, 1.506, -12.417], [-2.563, 1.53, -12.588], [-2.764, 4.377, -12.46], [-0.449, 3.085, -12.439], [-4.946, 0.121, -12.397], [-7.276, 4.386, -12.327], [-0.646, 1.242, -10.533], [-5.564, 1.754, -10.346], [-5.978, 4.831, -10.332], [-8.961, 4.37, -10.303], [-3.184, 1.314, -10.139], [-0.009, 5.744, -9.037], [-6.103, 0.132, -8.908], [-3.124, 5.74, -8.953], [-9.08, 2.956, -8.893], [-3.024, 2.799, -8.837], [-6.036, 3.129, -8.809], [-1.468, 2.957, -7.791], [-7.576, 2.942, -7.785], [-4.541, 2.988, -7.711], [0.006, 5.75, -7.12], [-6.088, 5.748, -7.058], [-3.033, 5.748, -7.032], [-1.528, 4.535, -6.913], [-7.611, 4.534, -6.89], [-1.504, 1.342, -6.884], [-7.61, 1.353, -6.861], [-4.545, 1.364, -6.84], [-4.535, 4.556, -6.829], [-3.024, 0.174, -5.022], [-0.006, 0.166, -5.037], [-6.079, 0.17, -5.03], [-3.038, 2.77, -4.931], [0.0, 2.77, -4.931], [-6.076, 2.77, -4.931], [-1.519, 1.561, -4.864], [-7.596, 1.561, -4.864], [-4.557, 1.561, -4.864], [-3.038, 4.38, -4.054], [0.0, 4.38, -4.054], [-6.076, 4.38, -4.054], [-1.519, 4.423, -3.02], [-7.596, 4.423, -3.02], [-4.557, 4.423, -3.02], [-1.519, 1.426, -2.931], [-7.596, 1.426, -2.931], [-4.557, 1.426, -2.931], [0.0, 1.469, -1.897], [-6.076, 1.469, -1.897], [-3.038, 1.469, -1.897], [-1.519, 4.288, -1.087], [-7.596, 4.288, -1.087], [-4.557, 4.288, -1.087], [0.0, 3.079, -1.02], [-6.076, 3.079, -1.02], [-3.038, 3.079, -1.02], [0.0, 5.69, -0.913], [-6.076, 5.69, -0.913], [-3.038, 5.69, -0.913], [-1.519, 4.504, 0.913], [-7.596, 4.504, 0.913], [-4.557, 4.504, 0.913], [-1.519, 1.308, 1.02], [-7.596, 1.308, 1.02], [-4.557, 1.308, 1.02], [0.0, 0.099, 1.087], [-6.076, 0.099, 1.087], [-3.038, 0.099, 1.087], [-1.519, 2.918, 1.897], [-7.596, 2.918, 1.897], [-4.557, 2.918, 1.897], [0.0, 2.961, 2.931], [-6.076, 2.961, 2.931], [-3.038, 2.961, 2.931], [0.0, 5.772, 3.02], [-6.076, 5.772, 3.02], [-3.038, 5.772, 3.02], [-7.596, 0.006, 4.054], [-4.557, 0.006, 4.054], [-1.519, 0.006, 4.054], [0.0, 2.826, 4.864], [-6.076, 2.826, 4.864], [-3.038, 2.826, 4.864], [-7.596, 1.616, 4.931], [-4.557, 1.616, 4.931], [-1.519, 1.616, 4.931], [-7.606, 4.228, 5.041], [-4.536, 4.227, 5.042], [-1.521, 4.227, 5.042], [-6.073, 3.044, 6.85], [-3.001, 3.026, 6.893], [-0.022, 3.032, 6.882], [-6.067, 5.652, 6.933], [-3.005, 5.659, 7.016], [-0.026, 5.65, 6.988], [-4.54, 4.455, 7.015], [-7.6, 4.458, 7.02], [-1.517, 4.424, 7.06], [-6.052, 1.45, 7.813], [-0.028, 1.45, 7.879], [-2.985, 1.454, 7.926], [-4.547, 1.501, 8.878], [-7.585, 1.429, 8.834], [-4.551, 4.306, 8.912], [-7.61, 4.29, 8.927], [-1.486, 1.471, 9.035], [-1.517, 4.307, 9.064], [-6.072, 4.279, 9.932], [-9.071, 4.259, 10.036], [-3.088, 4.413, 10.008], [-6.07, 0.076, 10.808], [-4.623, 1.394, 10.818], [-7.514, 1.42, 10.747], [-6.097, 2.689, 10.87], [-3.087, 0.225, 10.872], [-8.97, 2.691, 10.978], [-1.405, 1.297, 11.065], [-8.898, 0.006, 11.104], [-3.472, 3.072, 11.232], [-3.901, 0.449, 13.233], [-3.812, 3.049, 13.234], [-8.513, 0.061, 13.319], [-8.542, 3.267, 13.304], [-6.339, 1.736, 13.289], [-6.088, 4.622, 13.273], [-1.779, 4.704, 13.502], [-1.54, 1.688, 13.446], [-6.844, 0.246, 15.427], [-6.831, 3.285, 15.368], [-4.5, 4.614, 15.414], [-4.61, 1.722, 15.483], [-9.172, 4.625, 15.516], [-2.306, 3.092, 15.564], [-9.063, 1.695, 15.502], [-2.318, 0.372, 15.578], [-5.272, 3.228, 17.659], [-0.708, 0.272, 17.718], [-7.57, 4.629, 17.686], [-3.047, 1.727, 17.784], [-7.474, 1.697, 17.638], [-2.955, 4.583, 17.747], [-5.244, 0.147, 17.65], [-0.709, 3.056, 17.705], [-3.651, 0.212, 19.964], [-8.221, 3.091, 19.841], [-5.861, 1.682, 19.807], [-1.34, 4.605, 19.896], [-5.986, 4.666, 19.887], [-1.44, 1.75, 19.931], [-3.685, 3.246, 20.064], [-8.206, 0.42, 19.928]]}}, {"contact_face": "(110)", "contact_strains_percent": [6.3, 4.8], "area_angstrom2": 70.6, "formula": "Ga64O96Rh45Ta20", "electron_barrier_eV": 0.55, "hole_barrier_eV": 3.63, "interface_energy_J_per_m2": 1.66, "rough_electron_barriers_at_the_semiconductors_upper_and_lower_faces_from_the_field_in_its_middle_eV": [0.1, 1.0], "k_mesh": [6, 2, 1], "largest_force_eV_per_angstrom": 0.092, "relaxation_settled": true, "thickest_mixed_layer_angstrom": 1.9, "contact_atoms": 65, "contact_atoms_over_3.6_angstrom_from_the_semiconductors": 40, "structure_from_the_learned_potential": {"lattice_angstrom": [[0.0, 5.808, 0.0], [-12.153, 0.0, 0.0], [-3.314, -0.832, 39.445]], "species": ["Ta", "Ta", "Rh", "Ta", "Rh", "Rh", "Rh", "Rh", "Rh", "Rh", "Rh", "Rh", "Rh", "Ta", "Rh", "Ta", "Ga", "Ta", "Ga", "Ga", "O", "O", "O", "O", "Ta", "O", "O", "O", "O", "Ga", "Ga", "Ga", "Ga", "Ga", "O", "O", "O", "O", "O", "O", "O", "O", "Ga", "Ga", "Ga", "Ga", "Ga", "Ga", "Ga", "Ga", "O", "O", "O", "O", "O", "O", "O", "O", "O", "O", "O", "O", "O", "O", "O", "O", "Ga", "Ga", "Ga", "Ga", "Ga", "Ga", "Ga", "Ga", "O", "O", "O", "O", "O", "O", "O", "O", "Ga", "Ga", "Ga", "Ga", "Ga", "Ga", "Ga", "Ga", "O", "O", "O", "O", "O", "O", "O", "O", "O", "O", "O", "O", "O", "O", "O", "O", "Ga", "Ga", "Ga", "Ga", "Ga", "Ga", "Ga", "Ga", "O", "O", "O", "O", "O", "O", "O", "O", "Ga", "Ga", "Ga", "Ga", "Ga", "Ga", "Ga", "Ga", "O", "O", "O", "O", "O", "O", "O", "O", "O", "O", "O", "O", "O", "O", "O", "Ga", "Ga", "Ga", "Ga", "O", "Ga", "Ga", "Ga", "Ga", "O", "O", "O", "O", "O", "O", "O", "O", "Ga", "Ga", "Ga", "Ga", "Ga", "O", "O", "O", "Ga", "O", "O", "O", "O", "O", "Ta", "Ga", "Ta", "Ta", "Ga", "Ta", "Rh", "Rh", "Rh", "Rh", "Rh", "Rh", "Rh", "Rh", "Rh", "Ta", "Ta", "Rh", "Ta", "Rh", "Rh", "Rh", "Rh", "Rh", "Rh", "Rh", "Rh", "Rh", "Ta", "Ta", "Ta", "Rh", "Rh", "Rh", "Rh", "Rh", "Rh", "Rh", "Rh", "Rh", "Ta", "Ta", "Ta", "Rh", "Rh", "Rh", "Rh", "Rh", "Rh"], "cartesian_positions_angstrom": [[-2.196, 4.088, -15.936], [-6.256, 4.147, -15.94], [-10.26, 1.343, -15.858], [-10.253, 4.238, -15.788], [-2.151, 1.321, -15.865], [-6.258, 1.215, -15.745], [-0.144, 0.08, -14.48], [-4.232, 2.441, -14.463], [-8.26, 2.634, -14.414], [-3.743, 5.532, -14.284], [-8.312, 5.755, -14.377], [-0.261, 2.745, -14.344], [-6.094, 4.357, -13.517], [-10.307, 1.239, -13.283], [-10.485, 4.222, -13.253], [-2.126, 1.506, -13.207], [-1.576, 4.507, -13.134], [-6.191, 1.189, -13.033], [-3.909, 3.752, -12.487], [-8.282, 4.067, -12.446], [-4.909, 1.347, -11.378], [-10.79, 1.385, -11.319], [-7.356, 1.485, -11.314], [-1.465, 1.511, -11.312], [-12.057, 3.026, -11.165], [-1.302, 4.401, -11.128], [-10.704, 4.306, -10.938], [-4.687, 4.142, -10.868], [-7.474, 4.278, -10.819], [-6.134, 2.912, -10.584], [-4.6, 0.024, -10.074], [-1.53, 0.112, -10.038], [-7.562, 0.136, -9.997], [-10.62, 0.065, -9.969], [-12.143, 2.859, -9.146], [-3.064, 0.06, -9.107], [-9.094, 0.136, -9.034], [-0.019, 0.142, -9.035], [-6.058, 0.102, -8.972], [-3.044, 2.837, -8.922], [-9.096, 2.872, -8.89], [-6.085, 2.832, -8.771], [-1.545, 2.918, -7.959], [-10.601, 2.925, -7.936], [-4.47, 2.918, -7.834], [-7.676, 2.937, -7.796], [-3.031, 5.752, -7.06], [-9.121, 5.762, -7.036], [-0.01, -0.033, -7.037], [-6.065, 5.752, -7.012], [-10.667, 4.565, -7.104], [-1.492, 4.548, -7.104], [-7.599, 4.572, -6.975], [-4.542, 4.554, -7.001], [-1.492, 1.349, -6.924], [-10.67, 1.356, -6.912], [-4.538, 1.321, -6.86], [-7.602, 1.327, -6.849], [-3.002, 0.144, -5.07], [-0.002, 0.149, -5.061], [-9.151, 0.148, -5.062], [-6.071, 0.154, -5.038], [-3.038, 2.77, -4.931], [0.0, 2.77, -4.931], [-9.115, 2.77, -4.931], [-6.076, 2.77, -4.931], [-1.519, 1.561, -4.864], [-10.634, 1.561, -4.864], [-7.596, 1.561, -4.864], [-4.557, 1.561, -4.864], [-3.038, 4.38, -4.054], [0.0, 4.38, -4.054], [-9.115, 4.38, -4.054], [-6.076, 4.38, -4.054], [-1.519, 4.423, -3.02], [-10.634, 4.423, -3.02], [-7.596, 4.423, -3.02], [-4.557, 4.423, -3.02], [-1.519, 1.426, -2.931], [-10.634, 1.426, -2.931], [-7.596, 1.426, -2.931], [-4.557, 1.426, -2.931], [0.0, 1.469, -1.897], [-9.115, 1.469, -1.897], [-6.076, 1.469, -1.897], [-3.038, 1.469, -1.897], [-1.519, 4.288, -1.087], [-10.634, 4.288, -1.087], [-7.596, 4.288, -1.087], [-4.557, 4.288, -1.087], [0.0, 3.079, -1.02], [-9.115, 3.079, -1.02], [-6.076, 3.079, -1.02], [-3.038, 3.079, -1.02], [0.0, 5.69, -0.913], [-9.115, 5.69, -0.913], [-6.076, 5.69, -0.913], [-3.038, 5.69, -0.913], [-1.519, 4.504, 0.913], [-10.634, 4.504, 0.913], [-7.596, 4.504, 0.913], [-4.557, 4.504, 0.913], [-1.519, 1.308, 1.02], [-10.634, 1.308, 1.02], [-7.596, 1.308, 1.02], [-4.557, 1.308, 1.02], [0.0, 0.099, 1.087], [-9.115, 0.099, 1.087], [-6.076, 0.099, 1.087], [-3.038, 0.099, 1.087], [-1.519, 2.918, 1.897], [-10.634, 2.918, 1.897], [-7.596, 2.918, 1.897], [-4.557, 2.918, 1.897], [0.0, 2.961, 2.931], [-9.115, 2.961, 2.931], [-6.076, 2.961, 2.931], [-3.038, 2.961, 2.931], [0.0, 5.772, 3.02], [-9.115, 5.772, 3.02], [-6.076, 5.772, 3.02], [-3.038, 5.772, 3.02], [-10.634, 0.006, 4.054], [-7.596, 0.006, 4.054], [-4.557, 0.006, 4.054], [-1.519, 0.006, 4.054], [0.0, 2.826, 4.864], [-9.115, 2.826, 4.864], [-6.076, 2.826, 4.864], [-3.038, 2.826, 4.864], [-10.634, 1.616, 4.931], [-7.596, 1.616, 4.931], [-4.557, 1.616, 4.931], [-1.519, 1.616, 4.931], [-10.667, 4.215, 5.032], [-7.523, 4.224, 5.064], [-4.567, 4.261, 5.108], [-1.548, 4.256, 5.099], [-9.104, 2.988, 6.815], [-9.108, 5.48, 6.787], [-0.002, 3.049, 6.869], [-3.076, 3.087, 6.943], [-6.037, 3.046, 6.965], [-3.066, 5.712, 7.087], [-12.104, 5.642, 7.089], [-1.534, 4.491, 7.062], [-10.654, 4.361, 7.038], [-7.568, 4.364, 7.058], [-4.571, 4.494, 7.094], [-6.116, 5.679, 7.232], [-9.072, 1.267, 7.52], [-12.014, 1.489, 7.866], [-3.069, 1.523, 7.932], [-6.126, 1.53, 8.066], [-10.409, 1.536, 8.781], [-7.802, 1.567, 8.831], [-1.441, 1.607, 8.839], [-1.512, 4.372, 8.999], [-7.77, 4.17, 9.013], [-10.543, 4.144, 9.024], [-4.559, 1.6, 9.132], [-4.598, 4.486, 9.119], [-9.151, 2.938, 9.524], [-12.082, 4.395, 9.953], [-6.254, 4.512, 9.938], [-3.018, 4.44, 10.067], [-1.309, 1.489, 10.68], [-12.021, 0.256, 10.755], [-2.786, 0.265, 10.944], [-6.846, 0.199, 10.919], [-4.264, 1.536, 11.072], [-2.872, 2.924, 11.188], [-0.351, 3.104, 11.276], [-5.805, 3.343, 11.292], [-9.045, 2.374, 11.384], [-9.569, 5.171, 11.762], [-8.177, 0.661, 12.076], [-11.281, 0.322, 12.474], [-1.458, 3.27, 13.031], [-9.48, 3.545, 13.1], [-5.278, 0.438, 13.114], [-5.56, 3.31, 13.169], [-1.567, 0.284, 13.243], [-7.454, 4.799, 14.202], [-7.488, 1.925, 14.244], [-3.617, 4.67, 14.266], [-11.492, 1.934, 14.248], [-3.535, 1.948, 14.314], [-11.577, 4.603, 14.319], [-9.507, 3.3, 15.611], [-1.467, 3.299, 15.618], [-9.564, 0.421, 15.645], [-1.423, 0.517, 15.701], [-5.503, 3.316, 15.777], [-5.475, 0.466, 15.84], [-3.455, 1.873, 16.993], [-7.553, 1.831, 16.962], [-11.542, 1.868, 16.956], [-3.444, 4.803, 16.97], [-7.542, 4.825, 16.96], [-11.558, 4.81, 16.971], [-5.492, 0.422, 18.347], [-9.55, 0.43, 18.273], [-1.427, 0.42, 18.342], [-5.518, 3.347, 18.344], [-9.54, 3.371, 18.325], [-1.417, 3.351, 18.351], [-3.457, 4.781, 19.641], [-7.521, 4.8, 19.657], [-11.558, 4.793, 19.646], [-3.46, 1.887, 19.658], [-7.524, 1.88, 19.642], [-11.554, 1.886, 19.635], [-5.492, 3.353, 20.987], [-9.539, 3.342, 20.911], [-1.423, 3.327, 20.949], [-5.473, 0.465, 20.986], [-9.552, 0.425, 20.998], [-1.452, 0.442, 20.941], [-3.43, 1.943, 22.341], [-7.554, 1.895, 22.318], [-11.539, 1.886, 22.31], [-3.442, 4.782, 22.311], [-7.527, 4.785, 22.374], [-11.575, 4.775, 22.33]]}, "structure_relaxed_in_r2scan": {"lattice_angstrom": [[0.0, 5.808, 0.0], [-12.153, 0.0, 0.0], [-3.35, -0.816, 39.359]], "species": ["Ta", "Ta", "Rh", "Ta", "Rh", "Rh", "Rh", "Rh", "Rh", "Rh", "Rh", "Rh", "Rh", "Ta", "Rh", "Ta", "Ga", "Ta", "Ga", "Ga", "O", "O", "O", "O", "Ta", "O", "O", "O", "O", "Ga", "Ga", "Ga", "Ga", "Ga", "O", "O", "O", "O", "O", "O", "O", "O", "Ga", "Ga", "Ga", "Ga", "Ga", "Ga", "Ga", "Ga", "O", "O", "O", "O", "O", "O", "O", "O", "O", "O", "O", "O", "O", "O", "O", "O", "Ga", "Ga", "Ga", "Ga", "Ga", "Ga", "Ga", "Ga", "O", "O", "O", "O", "O", "O", "O", "O", "Ga", "Ga", "Ga", "Ga", "Ga", "Ga", "Ga", "Ga", "O", "O", "O", "O", "O", "O", "O", "O", "O", "O", "O", "O", "O", "O", "O", "O", "Ga", "Ga", "Ga", "Ga", "Ga", "Ga", "Ga", "Ga", "O", "O", "O", "O", "O", "O", "O", "O", "Ga", "Ga", "Ga", "Ga", "Ga", "Ga", "Ga", "Ga", "O", "O", "O", "O", "O", "O", "O", "O", "O", "O", "O", "O", "O", "O", "O", "Ga", "Ga", "Ga", "Ga", "O", "Ga", "Ga", "Ga", "Ga", "O", "O", "O", "O", "O", "O", "O", "O", "Ga", "Ga", "Ga", "Ga", "Ga", "O", "O", "O", "Ga", "O", "O", "O", "O", "O", "Ta", "Ga", "Ta", "Ta", "Ga", "Ta", "Rh", "Rh", "Rh", "Rh", "Rh", "Rh", "Rh", "Rh", "Rh", "Ta", "Ta", "Rh", "Ta", "Rh", "Rh", "Rh", "Rh", "Rh", "Rh", "Rh", "Rh", "Rh", "Ta", "Ta", "Ta", "Rh", "Rh", "Rh", "Rh", "Rh", "Rh", "Rh", "Rh", "Rh", "Ta", "Ta", "Ta", "Rh", "Rh", "Rh", "Rh", "Rh", "Rh"], "cartesian_positions_angstrom": [[-2.16, 4.103, -15.931], [-6.253, 4.086, -15.933], [-10.262, 1.323, -15.825], [-10.23, 4.211, -15.767], [-2.137, 1.297, -15.827], [-6.203, 1.196, -15.651], [-0.12, 0.034, -14.443], [-4.168, 2.447, -14.366], [-8.251, 2.594, -14.35], [-3.747, 5.554, -14.228], [-8.341, 5.744, -14.302], [-0.214, 2.717, -14.3], [-6.108, 4.326, -13.521], [-10.287, 1.243, -13.251], [-10.5, 4.194, -13.192], [-2.059, 1.444, -13.201], [-1.57, 4.468, -13.129], [-6.198, 1.192, -13.011], [-3.973, 3.844, -12.455], [-8.27, 4.056, -12.43], [-4.929, 1.382, -11.315], [-10.781, 1.379, -11.298], [-7.359, 1.472, -11.279], [-1.464, 1.49, -11.298], [-12.036, 3.036, -11.202], [-1.323, 4.367, -11.123], [-10.693, 4.31, -10.904], [-4.688, 4.157, -10.797], [-7.478, 4.253, -10.787], [-6.126, 2.901, -10.558], [-4.605, 0.048, -10.04], [-1.534, 0.091, -10.044], [-7.564, 0.115, -9.99], [-10.624, 0.071, -9.946], [-12.14, 2.866, -9.106], [-3.057, 0.062, -9.073], [-9.093, 0.133, -9.004], [-0.03, 0.128, -9.016], [-6.07, 0.101, -8.936], [-3.042, 2.844, -8.895], [-9.099, 2.88, -8.864], [-6.087, 2.842, -8.733], [-1.528, 2.92, -7.966], [-10.619, 2.933, -7.942], [-4.469, 2.929, -7.821], [-7.679, 2.942, -7.782], [-3.027, 5.753, -7.062], [-9.124, 5.762, -7.034], [-0.013, -0.035, -7.037], [-6.069, 5.752, -7.008], [-10.667, 4.565, -7.066], [-1.495, 4.542, -7.067], [-7.604, 4.57, -6.933], [-4.541, 4.558, -6.964], [-1.492, 1.348, -6.898], [-10.673, 1.356, -6.891], [-4.539, 1.323, -6.841], [-7.605, 1.327, -6.826], [-3.006, 0.155, -5.041], [-0.003, 0.157, -5.034], [-9.15, 0.158, -5.033], [-6.071, 0.164, -5.011], [-3.038, 2.77, -4.931], [0.0, 2.77, -4.931], [-9.115, 2.77, -4.931], [-6.076, 2.77, -4.931], [-1.519, 1.561, -4.864], [-10.634, 1.561, -4.864], [-7.596, 1.561, -4.864], [-4.557, 1.561, -4.864], [-3.038, 4.38, -4.054], [0.0, 4.38, -4.054], [-9.115, 4.38, -4.054], [-6.076, 4.38, -4.054], [-1.519, 4.423, -3.02], [-10.634, 4.423, -3.02], [-7.596, 4.423, -3.02], [-4.557, 4.423, -3.02], [-1.519, 1.426, -2.931], [-10.634, 1.426, -2.931], [-7.596, 1.426, -2.931], [-4.557, 1.426, -2.931], [0.0, 1.469, -1.897], [-9.115, 1.469, -1.897], [-6.076, 1.469, -1.897], [-3.038, 1.469, -1.897], [-1.519, 4.288, -1.087], [-10.634, 4.288, -1.087], [-7.596, 4.288, -1.087], [-4.557, 4.288, -1.087], [0.0, 3.079, -1.02], [-9.115, 3.079, -1.02], [-6.076, 3.079, -1.02], [-3.038, 3.079, -1.02], [0.0, 5.69, -0.913], [-9.115, 5.69, -0.913], [-6.076, 5.69, -0.913], [-3.038, 5.69, -0.913], [-1.519, 4.504, 0.913], [-10.634, 4.504, 0.913], [-7.596, 4.504, 0.913], [-4.557, 4.504, 0.913], [-1.519, 1.308, 1.02], [-10.634, 1.308, 1.02], [-7.596, 1.308, 1.02], [-4.557, 1.308, 1.02], [0.0, 0.099, 1.087], [-9.115, 0.099, 1.087], [-6.076, 0.099, 1.087], [-3.038, 0.099, 1.087], [-1.519, 2.918, 1.897], [-10.634, 2.918, 1.897], [-7.596, 2.918, 1.897], [-4.557, 2.918, 1.897], [0.0, 2.961, 2.931], [-9.115, 2.961, 2.931], [-6.076, 2.961, 2.931], [-3.038, 2.961, 2.931], [0.0, 5.772, 3.02], [-9.115, 5.772, 3.02], [-6.076, 5.772, 3.02], [-3.038, 5.772, 3.02], [-10.634, 0.006, 4.054], [-7.596, 0.006, 4.054], [-4.557, 0.006, 4.054], [-1.519, 0.006, 4.054], [0.0, 2.826, 4.864], [-9.115, 2.826, 4.864], [-6.076, 2.826, 4.864], [-3.038, 2.826, 4.864], [-10.634, 1.616, 4.931], [-7.596, 1.616, 4.931], [-4.557, 1.616, 4.931], [-1.519, 1.616, 4.931], [-10.665, 4.209, 5.008], [-7.531, 4.216, 5.033], [-4.565, 4.251, 5.078], [-1.54, 4.247, 5.072], [-9.098, 2.992, 6.797], [-9.105, 5.484, 6.771], [0.005, 3.049, 6.853], [-3.071, 3.084, 6.915], [-6.047, 3.046, 6.928], [-3.062, 5.719, 7.044], [-12.098, 5.652, 7.053], [-1.529, 4.494, 7.053], [-10.65, 4.363, 7.043], [-7.566, 4.366, 7.061], [-4.567, 4.493, 7.088], [-6.119, 5.685, 7.163], [-9.071, 1.266, 7.524], [-12.023, 1.488, 7.88], [-3.063, 1.517, 7.936], [-6.125, 1.521, 8.043], [-10.406, 1.549, 8.758], [-7.794, 1.566, 8.81], [-1.444, 1.609, 8.833], [-1.504, 4.386, 8.958], [-7.749, 4.17, 9.007], [-10.538, 4.152, 9.002], [-4.569, 1.602, 9.08], [-4.603, 4.478, 9.063], [-9.147, 2.951, 9.537], [-12.083, 4.425, 9.941], [-6.23, 4.496, 9.961], [-3.019, 4.444, 10.027], [-1.336, 1.492, 10.702], [-12.015, 0.289, 10.71], [-2.834, 0.276, 10.852], [-6.743, 0.21, 10.942], [-4.281, 1.585, 11.057], [-2.866, 2.921, 11.111], [-0.365, 3.144, 11.24], [-5.736, 3.295, 11.257], [-9.058, 2.373, 11.353], [-9.566, 5.148, 11.738], [-8.168, 0.634, 12.044], [-11.31, 0.312, 12.467], [-1.422, 3.278, 13.014], [-9.489, 3.533, 13.048], [-5.316, 0.436, 13.111], [-5.557, 3.345, 13.179], [-1.591, 0.35, 13.216], [-7.478, 4.792, 14.159], [-7.484, 1.901, 14.177], [-3.599, 4.681, 14.222], [-11.557, 1.954, 14.202], [-3.57, 1.926, 14.24], [-11.637, 4.586, 14.279], [-9.503, 3.293, 15.558], [-1.496, 3.288, 15.632], [-9.569, 0.42, 15.656], [-1.4, 0.494, 15.682], [-5.543, 3.337, 15.757], [-5.503, 0.41, 15.825], [-3.49, 1.859, 16.936], [-7.58, 1.834, 16.938], [-11.527, 1.867, 16.918], [-3.462, 4.808, 16.936], [-7.581, 4.808, 16.948], [-11.556, 4.809, 16.935], [-5.507, 0.417, 18.332], [-9.571, 0.43, 18.278], [-1.44, 0.419, 18.31], [-5.515, 3.333, 18.297], [-9.556, 3.351, 18.276], [-1.44, 3.332, 18.307], [-3.446, 4.756, 19.594], [-7.548, 4.802, 19.628], [-11.584, 4.782, 19.607], [-3.452, 1.897, 19.595], [-7.546, 1.877, 19.608], [-11.586, 1.885, 19.598], [-5.51, 3.356, 20.922], [-9.559, 3.347, 20.869], [-1.434, 3.321, 20.92], [-5.496, 0.455, 20.954], [-9.561, 0.412, 20.968], [-1.452, 0.43, 20.903], [-3.462, 1.926, 22.282], [-7.546, 1.919, 22.294], [-11.567, 1.892, 22.276], [-3.48, 4.782, 22.252], [-7.56, 4.778, 22.323], [-11.56, 4.777, 22.293]]}}], "notes_on_the_results": {"notes": ["in cells 1 and 3 one or more of the contact's atoms have at least four O neighbours, as in their oxide, which the mixed layer's thickness can miss; the barrier is that of this reacted interface", "at electron barriers under 0.31 eV the Fermi level is inside r²SCAN's own conduction band, whose electrons may hold the barrier up", "in 1 of its 3 cells the two crystals have mixed, so the interface isn't abrupt: the barrier there is that of the mixed layer found, and not of the contact's own crystal and face, and the interface energy includes the heat of that reaction, as far as this thin cell and short search let it go", "the search could add or remove atoms at the chemical potentials given, as if from a reservoir, and the interface energy includes what that gained; had the two crystals been their only source, with pure elements left over, the same cells would give 2.50 J/m², or less if those elements reacted in turn", "the valence edge is the highest level on the k-mesh, without spin–orbit coupling, so the gap and the hole barrier may be a little over this method's converged values"]}, "run_times": ["structure search with the learned potential PET-MAD, 3 runs (153 to 225 atoms): 841 to 1,046 s each on 16 vCPUs (AMD EPYC, Intel Xeon).", "r²SCAN relaxation, 3 runs (153 to 225 atoms): 186 to 971 s each on 16 vCPUs (AMD EPYC).", "r²SCAN single point (225 atoms): 370 s on 60 vCPUs (AMD EPYC).", "r²SCAN single point (153 atoms): 304 s on 16 vCPUs (Intel Xeon).", "r²SCAN single point (225 atoms): 267 s on 60 vCPUs (Intel Xeon)."]}